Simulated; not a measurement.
{"formula": "Ba2LaTaO6", "space_group": "P2_1/c", "property": "phonon spectrum", "method": {"name": "harmonic phonons by finite displacements in r²SCAN", "program": "The DFT code for the forces and phonopy 4.13 for the interpolation, with our own scripts for the force constants and sums", "known_error": "In our tests of r²SCAN on insulators without moments, the highest optical frequency at Γ, without any longitudinal shift, was typically 1.3% from the measured one (91 crystals) and the entropy at 298 K 1.2% (62), with nine in ten within about 6 and 4%, but one soft polar mode was 30% too low."}, "notes": ["The force constants are from frozen waves at 8 distinct wavevectors, on a superlattice that is at least 12 Å across.", "The LO–TO splitting is from Born charges and ε∞ found by perturbation theory with r²SCAN.", "The sums over the modes are given whether or not the crystal survives to each temperature, and leave out anharmonicity and thermal expansion.", "An instability between the calculated wavevectors could be missed, as could a weak one to a uniform strain.", "The Debye temperature is that of a Debye spectrum with the same mean frequency, and can lie far from the usual one, which rests on the sound waves.", "The dispersion's lines are in the reciprocal axes of the conventional cell, and run from Γ up to the wave that doubles the primitive cell. A point with * is interpolated, which is least sure for the lowest branches, and can make a real mode imaginary. At ζ = 0 the longitudinal modes have their shift for that direction.", "Wavevectors q are in the reciprocal axes of the conventional cell.", "The values leave out spin–orbit coupling.", "The remaining notes are on the crystal's structure and ground state.", "In a wide-gap oxide of Ti, V, Nb, Ta, Mo or W, the gap in r²SCAN is typically 0 to 15% below the measured edge of absorption, by our tests."], "caution": "Some of these results are doubtful; see the notes after them.", "structure": {"cell": {"a": 6.165, "b": 6.097, "c": 10.537, "beta": 125.15}, "sites": [["Ba", "4e", 0.2585, 0.0067, 0.752], ["La", "2a", 0, 0, 0], ["Ta", "2d", 0.5, 0, 0.5], ["O", "4e", 0.2029, 0.0045, 0.2737], ["O", "4e", 0.3053, 0.7222, 0.0387], ["O", "4e", 0.3227, 0.2395, 0.5391]], "relaxed_in": "r²SCAN", "starting_structure": "a calculated one from the Materials Project"}, "values": {"has_imaginary_modes": null, "highest_frequency_cm-1": 783, "optical_frequencies_at_gamma_cm-1": [19, 54, 62, 64, 68, 80, 87, 88, 89, 94, 98, 99, 102, 104, 105, 115, 116, 118, 146, 149, 149, 152, 157, 163, 174, 176, 192, 201, 201, 207, 223, 231, 243, 248, 251, 267, 283, 308, 332, 359, 363, 368, 384, 390, 415, 455, 463, 466, 469, 483, 483, 526, 530, 532, 668, 769, 783], "frequencies_at_zone_boundary_cm-1": {"q = (0, 0, 1/2)": [15, 15, 45, 45, 67, 67, 78, 78, 83, 83, 86, 86, 98, 98, 103, 103, 110, 110, 113, 113, 131, 131, 152, 152, 156, 156, 174, 174, 187, 187, 199, 199, 220, 220, 238, 238, 259, 259, 287, 287, 350, 350, 370, 370, 380, 380, 395, 395, 466, 466, 482, 482, 501, 501, 531, 531, 660, 660, 775, 775], "q = (1/2, 0, 0)": [46, 51, 58, 59, 61, 67, 70, 71, 74, 77, 80, 82, 83, 89, 104, 112, 118, 129, 131, 134, 150, 150, 151, 157, 165, 165, 169, 170, 172, 174, 190, 195, 224, 229, 241, 259, 261, 264, 265, 276, 342, 347, 355, 358, 394, 398, 407, 412, 485, 486, 486, 489, 516, 516, 518, 518, 684, 686, 763, 764], "q = (0, 1/2, 1/2)": [47, 47, 65, 65, 69, 69, 74, 74, 80, 80, 87, 87, 105, 105, 116, 116, 131, 131, 135, 135, 146, 146, 152, 152, 166, 166, 171, 171, 194, 194, 208, 208, 222, 222, 239, 239, 271, 271, 291, 291, 344, 344, 364, 364, 373, 373, 396, 396, 481, 481, 492, 492, 513, 513, 524, 524, 686, 686, 762, 762], "q = (1/2, 0, 1/2)": [48, 48, 60, 60, 67, 67, 71, 71, 75, 75, 88, 88, 94, 94, 102, 102, 108, 108, 129, 129, 141, 141, 152, 152, 165, 165, 172, 172, 186, 186, 190, 190, 225, 225, 252, 252, 255, 255, 287, 287, 340, 340, 349, 349, 401, 401, 410, 410, 464, 464, 485, 485, 516, 516, 520, 520, 681, 681, 766, 766], "q = (0, 1/2, 0)": [57, 57, 61, 61, 70, 70, 72, 72, 86, 86, 95, 95, 98, 98, 110, 110, 126, 126, 127, 127, 137, 137, 163, 163, 170, 170, 174, 174, 189, 189, 215, 215, 220, 220, 241, 241, 274, 274, 288, 288, 330, 330, 366, 366, 385, 385, 393, 393, 461, 461, 492, 492, 513, 513, 524, 524, 681, 681, 764, 764], "q = (1/2, 1/2, 1/2)": [59, 59, 61, 61, 74, 74, 78, 78, 80, 80, 86, 86, 89, 89, 101, 101, 102, 102, 131, 131, 149, 149, 155, 155, 169, 169, 175, 175, 190, 190, 195, 195, 217, 217, 241, 241, 287, 287, 292, 292, 335, 335, 349, 349, 392, 392, 412, 412, 463, 463, 465, 465, 470, 470, 533, 533, 675, 675, 766, 766], "q = (1/2, 1/2, 0)": [64, 64, 69, 69, 73, 73, 77, 77, 77, 77, 80, 80, 96, 96, 97, 97, 118, 118, 129, 129, 154, 154, 162, 162, 168, 168, 173, 173, 181, 181, 203, 203, 233, 233, 243, 243, 290, 290, 309, 309, 312, 312, 340, 340, 401, 401, 406, 406, 466, 466, 468, 468, 498, 498, 522, 522, 681, 681, 763, 763]}, "dispersion_cm-1": {"(ζ, 0, 0)": {"ζ = 0": [0, 0, 0, 19, 54, 62, 64, 68, 80, 88, 88, 89, 94, 98, 99, 102, 105, 106, 115, 116, 121, 146, 149, 152, 152, 157, 174, 176, 191, 201, 201, 201, 207, 223, 234, 243, 249, 261, 283, 308, 332, 359, 363, 368, 375, 384, 390, 415, 455, 463, 469, 474, 483, 526, 530, 532, 655, 668, 769, 783], "ζ = 1/4*": [34, 36, 43, 59, 64, 69, 76, 76, 77, 80, 87, 90, 94, 96, 98, 106, 108, 110, 118, 121, 125, 131, 155, 158, 158, 160, 177, 177, 184, 190, 195, 208, 220, 230, 241, 245, 252, 259, 270, 298, 341, 342, 354, 362, 386, 399, 403, 408, 472, 473, 476, 482, 503, 521, 525, 526, 667, 672, 767, 777], "ζ = 1/2": [46, 51, 58, 59, 61, 67, 70, 71, 74, 77, 80, 82, 83, 89, 104, 112, 118, 129, 131, 134, 150, 150, 151, 157, 165, 165, 169, 170, 172, 174, 190, 195, 224, 229, 241, 259, 261, 264, 265, 276, 342, 347, 355, 358, 394, 398, 407, 412, 485, 486, 486, 489, 516, 516, 518, 518, 684, 686, 763, 764]}, "(0, ζ, 0)": {"ζ = 0": [0, 0, 0, 19, 54, 62, 64, 68, 81, 87, 89, 94, 98, 99, 102, 104, 105, 112, 115, 116, 118, 146, 149, 152, 157, 163, 169, 175, 185, 192, 201, 207, 213, 227, 231, 248, 251, 267, 283, 308, 332, 347, 359, 363, 368, 384, 390, 415, 455, 463, 466, 483, 483, 526, 530, 532, 653, 668, 769, 783], "ζ = 1/4*": [31, 36, 45, 66, 68, 69, 72, 77, 79, 88, 90, 95, 96, 100, 102, 106, 109, 110, 122, 126, 129, 137, 152, 153, 165, 170, 175, 176, 188, 195, 202, 215, 218, 228, 230, 247, 256, 271, 294, 300, 314, 354, 361, 365, 371, 380, 391, 409, 456, 464, 483, 485, 488, 525, 527, 530, 664, 675, 764, 778], "ζ = 1/2": [57, 57, 61, 61, 70, 70, 72, 72, 86, 86, 95, 95, 98, 98, 110, 110, 126, 126, 127, 127, 137, 137, 163, 163, 170, 170, 174, 174, 189, 189, 215, 215, 220, 220, 241, 241, 274, 274, 288, 288, 330, 330, 366, 366, 385, 385, 393, 393, 461, 461, 492, 492, 513, 513, 524, 524, 681, 681, 764, 764]}, "(0, 0, ζ)": {"ζ = 0": [0, 0, 0, 19, 54, 62, 64, 68, 80, 88, 88, 89, 94, 98, 99, 102, 105, 115, 115, 116, 118, 146, 149, 152, 157, 163, 174, 176, 192, 195, 201, 201, 207, 223, 232, 243, 248, 267, 283, 308, 332, 359, 363, 364, 368, 384, 390, 415, 455, 463, 469, 483, 483, 526, 530, 532, 648, 668, 769, 783], "ζ = 1/4*": [15, 15, 26, 52, 59, 59, 65, 73, 80, 85, 85, 90, 95, 99, 101, 105, 110, 113, 116, 121, 121, 130, 148, 152, 157, 163, 174, 179, 182, 192, 201, 203, 208, 230, 230, 245, 247, 271, 275, 302, 338, 359, 362, 368, 374, 383, 388, 409, 464, 468, 470, 483, 484, 520, 530, 532, 652, 666, 771, 781], "ζ = 1/2": [15, 15, 45, 45, 67, 67, 78, 78, 83, 83, 86, 86, 98, 98, 103, 103, 110, 110, 113, 113, 131, 131, 152, 152, 156, 156, 174, 174, 187, 187, 199, 199, 220, 220, 238, 238, 259, 259, 287, 287, 350, 350, 370, 370, 380, 380, 395, 395, 466, 466, 482, 482, 501, 501, 531, 531, 660, 660, 775, 775]}}, "density_of_states": {"bin_width_cm-1": 40, "percent_of_modes": [1, 14, 14, 11, 11, 6, 6, 3, 5, 5, 2, 5, 5, 3, 0, 0, 2, 1, 0, 3]}, "mean_frequency_cm-1": 260, "mean_frequency_by_element_cm-1": {"Ba": 92, "La": 147, "Ta": 173, "O": 350}, "debye_temperature_of_the_mean_frequency_K": 500, "widest_gap_cm-1": 115, "branch_groups": [{"branches": 48, "range_cm-1": [0, 415], "kinetic_energy_percent": {"O": 50, "Ba": 25, "La": 12, "Ta": 12}}, {"branches": 8, "range_cm-1": [455, 533], "kinetic_energy_percent": {"O": 99}}, {"branches": 2, "range_cm-1": [648, 686], "kinetic_energy_percent": {"O": 96}}, {"branches": 2, "range_cm-1": [762, 783], "kinetic_energy_percent": {"O": 99}}], "zero_point_energy_meV_per_atom": 48.4, "vibrational_free_energy_meV_per_atom": {"50 K": 48, "100 K": 44, "200 K": 29, "298 K": 4, "600 K": -112, "1000 K": -323}, "vibrational_entropy_J_per_K_mol_atoms": {"50 K": 3.4, "100 K": 9.7, "200 K": 20.3, "298 K": 28.3, "600 K": 44.1, "1000 K": 56.5}, "isochoric_heat_capacity_J_per_K_mol_atoms": {"50 K": 6.2, "100 K": 12.2, "200 K": 18.4, "298 K": 21.2, "600 K": 23.8, "1000 K": 24.5}, "isochoric_specific_heat_at_298_K_J_per_g_K": 0.307, "mean_on_site_force_constant_N_per_m": {"Ba": 88, "La": 212, "Ta": 431, "O": 149}, "rms_displacement_along_one_axis_at_298_K_Å": null, "rms_displacement_along_one_axis_at_0_K_Å": null, "rms_displacement_by_axis_at_298_K_Å": null}, "ground_state": {"method": "r²SCAN", "program": "dft", "energy_above_hull_meV_per_atom": 0, "magnetic_order": "none"}, "notes_on_the_results": {"notes": ["The optical frequencies at Γ are without the shift of the longitudinal modes, which takes none above the highest.", "The zone's boundary is listed only where a wave doubles the cell. The softest mode there has 52% of its kinetic energy on Ba and 32% on O, and moves the atoms mostly along b. O moves furthest.", "A mode at Γ or on the zone's boundary is too soft, beside the calculation's noise, to be sure of its frequency or that it's real, so the displacements are unsettled and may be far off, and the sums at 50 to 200 K are less sure than the rest."]}, "run_times": {"this_property": ["r²SCAN single point, 37 runs (20 atoms, 32 k-points): 26 to 34 s each on 4 vCPUs (AMD EPYC), summing to 19 min.", "r²SCAN single point, 108 runs (40 atoms, 16 k-points): 11 to 29 s each on 16 vCPUs (AMD EPYC), summing to 34 min.", "r²SCAN DFPT permittivity and Born charges with their ground state (20 atoms, 36 k-points, further k-points of its own for the field's response): 27 s on 16 vCPUs (AMD EPYC).", "phonopy, phonon spectrum and thermal properties from given force constants (20 atoms): 13 s on 4 vCPUs (Intel Xeon).", "phonopy, phonon density of states from given force constants (20 atoms): 4 s on 4 vCPUs (Intel Xeon).", "phonopy, phonon dispersion from given force constants (20 atoms): 2 s on 4 vCPUs (Intel Xeon).", "Together these used 10 vCPU-hours."]}}